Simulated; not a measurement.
{"formula": "Sn2P2S6", "space_group": "C2/m", "property": "effective masses", "method": {"name": "r²SCAN+rVV10 without spin–orbit coupling or phonons, as the bare bands' conductivity masses, averaged over each edge's carriers at 300 K", "program": "The DFT code and BoltzTraP2 26.3.1", "known_error": "In our tests against HSE06 with spin–orbit coupling, r²SCAN's mean masses were 8% off for the electrons of 12 semiconductors and 13% off for the holes of nine, which were mostly too light."}, "notes": ["A carrier's mass is the harmonic mean over directions.", "The distance to the next band is the least at one k-point, among the states within 0.1 eV of the edge.", "Coordinates of k are in the reciprocal axes of the conventional cell.", "The remaining notes are on the crystal's structure and ground state.", "The gap in r²SCAN+rVV10 is typically 20 to 30% too narrow, by our tests."], "caution": "The crystal's structure or ground state is in some doubt; see the notes after the results.", "values": {"electron_mass_mₑ": 0.48, "electron_masses_by_direction_mₑ": {"along b": 0.37, "at 13° from a": 0.43, "at 13° from the normal to the ab plane": 0.83}, "electron_density_of_states_mass_mₑ": 0.77, "effective_density_of_conduction_states_at_300_K_per_cm3": 1.7e+19, "conduction_bottom_at": "near k = (0.26, 1, −0.02)", "distance_to_the_next_conduction_band_eV": 0.84, "hole_mass_mₑ": 0.66, "hole_masses_by_direction_mₑ": {"along b": 0.36, "at 5° from a": 0.87, "at 5° from the normal to the ab plane": 1.7}, "hole_density_of_states_mass_mₑ": 1.5, "effective_density_of_valence_states_at_300_K_per_cm3": 4.4e+19, "valence_top_at": "zone-boundary point k = (0, 1, 0)", "distance_to_the_next_valence_band_eV": 0.29}, "structure": {"cell": {"a": 6.133, "b": 12.763, "c": 6.839, "beta": 107.93}, "sites": [["Sn", "4g", 0, 0.158, 0], ["P", "4i", 0.4454, 0, 0.828], ["S", "4i", 0.2468, 0, 0.2398], ["S", "8j", 0.225, 0.3663, 0.2707]], "relaxed_in": "r²SCAN+rVV10", "starting_structure": "a calculated one from the Alexandria database"}, "ground_state": {"method": "r²SCAN+rVV10", "program": "dft", "energy_above_hull_meV_per_atom": 76, "magnetic_order": "none"}, "notes_on_the_results": {"notes": ["The remaining notes are on the crystal's structure and ground state.", "The crystal lies 76 meV per atom above another structure of this formula, a measured one (COD 7222638) in space group Pc."]}, "run_times": {"this_property": ["r²SCAN+rVV10 single point with band energies, 5 runs (10 atoms, 36 k-points): from 6 s (bands at 77 k-points) to 11 s (bands at 320 k-points) on 16 vCPUs (AMD EPYC), summing to 41 s.", "r²SCAN+rVV10 single point with band energies, 2 runs (10 atoms, 36 k-points): 6 s (bands at 1 k-point) and 9 s (bands at 31 k-points) on 4 vCPUs (Intel Xeon).", "BoltzTraP2, band interpolation and Boltzmann transport (10 atoms, 3 bands, 616 irreducible k-points): 23 s on 4 vCPUs (Intel Xeon).", "Together these used 13 vCPU-minutes."]}}